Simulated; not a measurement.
{"formula": "Mg3CdTe4", "space_group": "P-43m", "property": "point defect", "of": {"defect": "Al on Mg's site"}, "method": {"name": "r²SCAN+rVV10 supercell at one k-point, searched from several starting structures in PBEsol, corrected for its size, and set against HSE06's band edges, with the energies of the states that are stable or nearly so from a larger supercell of 96 atoms", "program": "VASP 6.6.1, with our DFT code for the band edges and the permittivity, and pydefect 0.10.1 for the correction", "known_error": "Twenty donors' levels were 0.15 eV from measured ones on average, but the seven deeper than 0.1 eV were 0.4 off and the worst 1.4; formation energies were 0.5 eV off for Schottky and Frenkel pairs, nearly all in halides, and a like calculation of neutral oxygen vacancies was 0.8 eV off; those tests had no larger supercell."}, "notes": ["Charges from +1 to −1 were calculated, in a supercell of 48 atoms whose images lie 11.2 Å apart. There, at one mean-value k-point, away from Γ, VASP relaxed nine defect structures with PBEsol, and then, with r²SCAN+rVV10, the best at each charge that the defect held. A relaxation stops, often at its first step in the second functional, once it is predicted to gain under 4 meV more in the first or 8 meV in the second, and that gain is counted. One that runs out of steps may have up to 50 meV left. The size correction (after Kumagai and Oba) uses a static permittivity of 7.9.", "The remaining notes are on the crystal's structure and ground state.", "The gap in r²SCAN+rVV10 is typically 20 to 30% too narrow, by our tests.", "With spin–orbit coupling a gap in r²SCAN+rVV10 is usually too narrow, so it needn't be nearer the real one than the gap without."], "caution": "Some of these results are doubtful; see the notes after them.", "structure": {"cell": {"a": 6.458}, "sites": [["Mg", "3c", 0, 0.5, 0.5], ["Cd", "1a", 0, 0, 0], ["Te", "4e", 0.253, 0.253, 0.253]], "relaxed_in": "r²SCAN+rVV10", "starting_structure": "an ordered model of a disordered alloy, made by putting other elements into a structure from the Materials Project or the Crystallography Open Database and relaxing it with the learned potential PET-OMat"}, "values": {"host_band_gap_eV": 2.75, "stable_charges": null, "transition_levels": [{"charges": "+1/0", "above_valence_band_eV": null, "below_conduction_band_eV": null}, {"charges": "0/-1", "above_valence_band_eV": null, "below_conduction_band_eV": null}], "formation_energy_with_fermi_level_at_valence_band_top_eV": {"+1": -1.33, "0": null, "-1": 3.89}, "formation_energy_with_fermi_level_in_mid_gap_eV": 0.05, "growth_for_these_energies": {"favours_the_defect": "most", "chemical_potentials_from_elements_at_0_K_eV": {"Al": 0.0, "Mg": -1.11}, "in_equilibrium_with": ["elemental Al", "solid CdAl₂Te₄ from the Materials Project"]}, "unpaired_electrons": {"+1": 0, "0": 1, "-1": 0}}, "ground_state": {"method": "r²SCAN+rVV10", "program": "our DFT code", "energy_above_hull_meV_per_atom": 2, "magnetic_order": "none"}, "notes_on_the_results": {"notes": ["Aligned by the mean electrostatic potential, HSE06's valence-band top lies 0.26 eV below r²SCAN+rVV10's, and its conduction-band bottom 0.10 eV above r²SCAN+rVV10's, whose gap is 2.40 eV with the supercell's settings. These values leave out spin–orbit coupling, which narrows the ground state's gap by 0.26 eV. Unless it is said below, a deep level stays put while those edges move, so its depth changes by that edge's shift.", "With r²SCAN+rVV10, VASP also relaxed the states that are stable or nearly so in a larger supercell, of 96 atoms whose images lie 15.8 Å apart, and corrected them likewise. That changed their energies by 0.00 eV at +1, −0.03 eV at 0, −0.03 eV at 0 with the electron trapped and −0.04 eV at −1. The results include those changes, while the structures, the relaxation that follows a capture and any other state's energy are the first cell's. Counting from the valence-band top, the first cell alone gave (+1/0) at 2.58 eV; (0/−1) unsettled at 2.68 eV. Not all of that is settled.", "The charges' crossing (+1/−1) lies 2.61 eV above the valence-band top.", "At a charge of +1, it has 4 Te at 2.65 Å, where Mg had 4 Te at 2.79 Å. At a charge of −1, it has 3 Te at 2.79 to 2.83 Å, 2 Mg at 3.04 Å and 1 Cd at 3.34 Å, where Mg had 4 Te at 2.79 Å (of which 1 Te is now 4.42 Å away), and lies 1.9 Å off the site. At a charge of 0 the defect has the localised electron. 33% of its orbital is on one Al, with 52% in all on four Te nearby. The Al's 4 bonds to Te, of 2.65 Å, lengthen by 0.17 Å.", "These energies put the crystal 2 meV per atom above its competing phases of other formulas, which is within the functional's error, so it is taken as level with them, which narrows the chemical potentials' range or fixes them.", "The following capture's numbers are only for information, and aren't settled, since the energy of one of its two charges isn't. At a charge of 0 the defect can capture a hole from the valence-band top, which frees 2.54 eV. The atoms then move, by 4.7 amu^½ Å in mass-weighted distance, and give 0.53 eV to phonons, so the emission peaks at 2.01 eV. Of that relaxation, 0.09 eV is the correction for the cell's size, mostly for the ions' polarisation beyond it. The motion and its forces are only those within the cell. By the forces that set off that motion, the phonons' mean energy is 18 meV, and so the Huang–Rhys factor is 30. That makes the band 0.23 eV wide at half its height in the cold, and 0.40 eV at 300 K. The two states' parabolas cross 1.9 eV up, which is the classical barrier to capture without light. Any error in HSE06's gap passes into these energies.", "At a charge of 0 the electron is loosely trapped. In our tests such ones came out up to 1.1 eV deeper than in HSE06, so that charge's energy and levels aren't settled.", "These numbers aren't settled, and are only for information. The charges that came out stable are +1, 0 and −1. With the Fermi level at the valence-band top, the formation energy came out at 1.22 eV at a charge of 0. A localised carrier's energy is from an orbital of the distorted cell without it, and moves with its band edge from r²SCAN to HSE06. Counted from the valence-band top, the runs put the level (+1/0) at 2.54 eV and the level (0/−1) at 2.68 eV.", "With the Fermi level less than 1.33 eV above the valence-band top its energy is below zero, so it would form until it had pushed the Fermi level back.", "Only the nearest neighbours are listed, so longer bonds may be left out. HSE06 often makes so wide a gap too narrow, by a few tenths of an eV or, in the widest, by over 2 eV, so levels may lie further from one edge or both than is given, and one just inside the true gap may be missed. The edges' error also passes into the formation energies of charged states, and of those with a shallow or localised carrier."]}, "run_times": {"this_property": ["Our DFT code, r²SCAN single point, 2 runs (8 atoms): 12 s (32 k-points) and 12 s (128 k-points) on 4 vCPUs (Intel Xeon).", "Our DFT code, r²SCAN single point with band energies, 3 runs (8 atoms): from 7 s (5×5×5 k-mesh, bands at 4 k-points) to 13 s (32 k-points, bands at 19 k-points) on 4 vCPUs (Intel Xeon), summing to 28 s.", "Our DFT code, HSE06 single point (8 atoms, 32 k-points): 16 s on 16 vCPUs (AMD EPYC).", "Our DFT code, r²SCAN DFPT Γ-point phonons, permittivity and Born charges with their ground state (8 atoms, 54 k-points, further k-points of its own for the field's response): 99 s on 4 vCPUs (Intel Xeon 6975P-C).", "pydefect, finite-size charge corrections, 15 runs: 2 to 4 s each on 4 vCPUs (AMD EPYC), summing to 40 s.", "Its runs, timed or not, include those on the perfect crystal, and any on an element, but not those behind its hull of competing phases."]}}